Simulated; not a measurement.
{"series": "Na on W's site in different crystals", "what_changes": "the host, in order of its band gap", "about": "These values are gathered from the members' own records, and the series may have further members that aren't given here. A pair of members is compared in the methods that have both. The methods disagree on it if two put it in opposite orders, each by more than any stated margin, and it's otherwise too close to tell if one is within that margin. Signs are counted likewise. A percentage is null where the mean size is within the margin. Agreement between methods doesn't show that they're right.", "quantities": [{"quantity": "the acceptor level, at which it turns negative, in eV above the valence-band top", "methods_and_checks": ["Each member is one guest atom in a supercell at one k-point, corrected for the cell's size, and usually by a larger cell in r²SCAN, which in narrow gaps has four. With VASP its structures were searched for in PBEsol and relaxed in r²SCAN, with rVV10 where that is named. The hybrids HSE06 and DD-RSH-CAM, in our DFT code, start mainly from those and from each other's, and r²SCAN's levels are set against HSE06's band edges, so the three aren't independent. Spin–orbit coupling is left out. Where an element has several sites, members may be on different ones. A value that isn't settled is left out, and the members' own records have further doubts. On 104 measured levels r²SCAN was 14% of the gap off on average, which passed our mark. It missed on 3d metals on a site and in Ge. On 105 measured levels HSE06 was 13% of the gap off on average, which passed our mark. It missed on 3d metals on a site, on interstitials and in Ge. On 98 measured levels DD-RSH-CAM was 16% of the gap off on average, which passed our mark. It missed on 3d metals on a site, on interstitials, in Ge, on single acceptors, on interstitial hydrogen and on 3d metals. The tests of the method as it's run here weren't blind: the calculation, and our rules for which values count, were refined after results on those cases had been seen, though nothing was fitted to them. In earlier blind tests against measurement, all three passed our mark on hydrogen and missed it on single donors, and r²SCAN passed it on 3d metals and missed it on single acceptors. A level in the gap is never negative, so the tally of signs says nothing here."], "members": [{"member": "WSe2 (P6_3/mmc)", "r²SCAN+rVV10": 0.5, "HSE06": 0.44, "DD-RSH-CAM": 0.48}, {"member": "WS2 (P6_3/mmc)", "r²SCAN+rVV10": 0.27, "HSE06": 0.13, "DD-RSH-CAM": 0.19}], "agreement": {"margin": 0.05, "all methods": {"on_each_member's_sign": {"agree": 2, "disagree": 0}, "on_each_pair's_order": {"agree": 1, "disagree": 0}}, "HSE06 against r²SCAN+rVV10": {"on_each_member's_sign": {"agree": 2, "disagree": 0}, "on_each_pair's_order": {"agree": 1, "disagree": 0}, "mean_difference": -0.1, "mean_absolute_difference_as_percent_of_the_mean_size": 26.0, "mean_absolute_difference_in_changes_between_members_as_percent_of_their_mean_size": 34.8}, "DD-RSH-CAM against r²SCAN+rVV10": {"on_each_member's_sign": {"agree": 2, "disagree": 0}, "on_each_pair's_order": {"agree": 1, "disagree": 0}, "mean_difference": -0.05, "mean_absolute_difference_as_percent_of_the_mean_size": 13.0, "mean_absolute_difference_in_changes_between_members_as_percent_of_their_mean_size": 26.1}}}, {"quantity": "formation energy from the elements at 0 K, with the Fermi level in mid-gap, in eV", "methods_and_checks": ["The guest comes from its element at 0 K, and any atom that it replaces returns to its own, so no compound limits their chemical potentials. The Fermi level is in the middle of HSE06's gap, and each method has its own lowest charge there. The elements have r²SCAN's structures and magnetic orders in each method, but for weak moments and moves worth under 0.05 eV, and any change that r²SCAN found in a larger supercell is added in each. Unless it's noted otherwise, the r²SCAN and rev-vdW-DF2 values are VASP's, shifted by our DFT code's difference from it on single points in r²SCAN. The HSE06 value comes from the same code and supercells as its levels, with no dispersion forces. The rev-vdW-DF2 value comes from single points in VASP on r²SCAN's structures and spins, at each charge within 0.5 eV of the lowest in r²SCAN. HSE06's and rev-vdW-DF2's formation energies haven't been checked against measurements."], "members": [{"member": "WSe2 (P6_3/mmc)", "note": "HSE06's value rests on elemental W, and a hybrid is poorly suited to a metal with partly filled d bands.", "r²SCAN+rVV10": 3.58, "HSE06": 4.16, "rev-vdW-DF2": 3.66}, {"member": "WS2 (P6_3/mmc)", "note": "The charge in mid-gap is −1 in r²SCAN+rVV10, −2 in HSE06, −1 in rev-vdW-DF2. HSE06's value rests on elemental W, and a hybrid is poorly suited to a metal with partly filled d bands.", "r²SCAN+rVV10": 4.52, "HSE06": 5.02, "rev-vdW-DF2": 4.61}], "agreement": {"margin": 0.1, "all methods": {"on_each_member's_sign": {"agree": 2, "disagree": 0}, "on_each_pair's_order": {"agree": 1, "disagree": 0}}, "HSE06 against r²SCAN+rVV10": {"on_each_member's_sign": {"agree": 2, "disagree": 0}, "on_each_pair's_order": {"agree": 1, "disagree": 0}, "mean_difference": 0.54, "mean_absolute_difference_as_percent_of_the_mean_size": 13.3, "mean_absolute_difference_in_changes_between_members_as_percent_of_their_mean_size": 8.5}, "rev-vdW-DF2 against r²SCAN+rVV10": {"on_each_member's_sign": {"agree": 2, "disagree": 0}, "on_each_pair's_order": {"agree": 1, "disagree": 0}, "mean_difference": 0.085, "mean_absolute_difference_as_percent_of_the_mean_size": 2.1, "mean_absolute_difference_in_changes_between_members_as_percent_of_their_mean_size": 1.1}}}]}